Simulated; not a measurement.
{"formula": "KCuMnCl5", "space_group": "C2/c", "property": "refractive index and optical absorption", "method": {"name": "r²SCAN+U+rVV10 by independent particles, moved to HSE06's gap, without excitons, local fields, phonons or spin–orbit coupling", "program": "dft"}, "notes": ["HSE06 can hold up moments and open a false gap in a compound that is really a metal, as many with one d electron or a mixed valence are.", "Coordinates of k are in the reciprocal axes of the conventional cell.", "The remaining notes are on the crystal's structure and ground state.", "r²SCAN binds monovalent Cu in halides too weakly against divalent Cu and the metal, by 0.3 to 0.5 eV for each Cu atom in our tests against measurement. So it makes the real CuCl, CuBr and CuI unstable, and halides with less Cu too stable.", "r²SCAN+U+rVV10 can choose the wrong magnetic order, or give one to a crystal that really has none."], "caution": "Some of these results are doubtful; see the notes after them.", "structure": {"cell": {"a": 7.848, "b": 11.712, "c": 9.15, "beta": 110.86}, "sites": [["K", "4e", 0, 0.333, 0.25], ["Cu", "4e", 0, 0.6742, 0.25], ["Mn", "4a", 0, 0, 0], ["Cl", "4e", 0, 0.0708, 0.25], ["Cl", "8f", 0.0816, 0.2061, 0.5934], ["Cl", "8f", 0.1687, 0.4473, 0.9368]], "relaxed_in": "r²SCAN+U+rVV10 (U = 1.7 eV on Mn)", "starting_structure": "a calculated one from the Alexandria database"}, "values": {"refractive_index_at_589_nm": null, "onset_of_direct_absorption_at_1_per_μm_eV": null}, "ground_state": {"method": "r²SCAN+U+rVV10", "program": "dft", "energy_above_hull_meV_per_atom": 53, "magnetic_order": "ferrimagnetic"}, "notes_on_the_results": {"notes": ["The unshifted direct gap is under 0.15 eV. The dipoles grow as one over that gap, and a shift doesn't shrink them, so the absorption near the edge can be far too high. So none of the figures in these notes is given as a value.", "Optical spectrum by independent particles, in the DFT code with r²SCAN+U+rVV10, without excitons, local fields, phonons or spin–orbit coupling. Every transition is moved up by 1.08 eV, which makes the least direct gap 1.22 eV, as in HSE06. The band gap in HSE06 is 1.13 eV, and without phonons nothing is absorbed between the two.", "The transition across r²SCAN+U+rVV10's least direct gap, at the zone-boundary point k = (0.5, 0.5, 0), is weak: its Kane energy 2|p|²/m is 0.23 eV, as a mean over polarisations. No transition at that point up to 3.0 eV higher has a mean Kane energy of 1 eV. But absorption is strong just above that gap, from transitions at other k-points, so this one doesn't describe the edge, which is given no Kane energy.", "Averaged over polarisations, absorption reaches 1 per μm (10⁴ cm⁻¹) at 1.22 eV, which is 0.09 eV above the band gap of 1.13 eV, and 10 per μm at 1.22 eV. At 589 nm (2.10 eV) it is 15 per μm.", "The polarisations' onsets lie close together: their spread, from where one reaches 1 per μm to where all do, is 0.04 eV.", "Up to 8 eV, the mean ε₂, smoothed by 0.1 eV, has 5 peaks, of which the lowest in energy and the most prominent are 6.1 at 1.3 eV, 4.9 at 1.7 eV, 0.92 at 4.0 eV and 1.2 at 6.1 eV.", "With the ions held, the mean permittivity is 5.21 in the static limit, for a long-wave index of 2.28 and a birefringence of 0.638. At 589 nm the mean refractive index is 1.65 (0.95 at 52° from a, 1.63 at 31° from c and 2.24 along b), with a birefringence of 1.292. That photon's energy lies above the direct gap, so the index there is the real part of a complex one, and can change fast with the wavelength. The mean index doesn't rise from 656 nm to 486, where it is 1.41 and 1.40, so it has no Abbe number.", "Sunlight (AM1.5G) offers 43.3 mA/cm² above the band gap of 1.13 eV, of which a film 500 nm thick on a mirror, with no reflection at its front, absorbs 39.0 by direct transitions. With only the radiative loss of a perfect absorber with that gap, the film's efficiency would be 30.0%.", "The shift exceeds the gap that it corrects, so the strength of the absorption near the edge is uncertain. In a magnet one shift for all transitions is crude, and those within an ion's own shell, which colour many such crystals, are missing.", "The remaining notes are on the crystal's structure and ground state.", "The gap depends on the magnetic order: on the k-points of the final runs in r²SCAN+U+rVV10, an order with opposed spins at +4.8 meV per Cu or Mn atom has a gap of about 0.5 eV, where the given order has none.", "The crystal has moments on Cu, which has no U, and in our tests on such compounds so narrow a gap in r²SCAN+U+rVV10 was typically a seventh of HSE06's."], "on_the_method": {"known_error": "Our tests don't cover a spectrum that fails its checks."}}, "run_times": {"this_property": ["HSE06 single point with band energies (16 atoms, 3×3×3 k-mesh, bands at 9 k-points, spin-polarised): 62 s on 16 vCPUs (AMD EPYC).", "r²SCAN+U+rVV10 single point with independent-particle optics (16 atoms, 240 k-points, 164 bands, k·p interpolation between the k-points, spin-polarised): 2.1 min on 16 vCPUs (AMD EPYC).", "r²SCAN+U+rVV10 single point with independent-particle optics (16 atoms, 240 k-points, 1 k-point for the optics, 31 empty bands, spin-polarised): 1.7 min on 16 vCPUs (AMD EPYC).", "Together these used 76 vCPU-minutes."]}}